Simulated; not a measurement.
{"formula": "CoPdPt2", "space_group": "R-3m", "property": "orbital make-up of the electronic states", "method": {"name": "r²SCAN, with Löwdin's projections of the states", "program": "our DFT code", "known_error": "In our tests on 61 crystals, our DFT code and VASP agreed within 0.05 eV on a centre and 1 point on a share nine times in ten, but another choice of orbitals often changes a share by 10 to 60% of itself, and typically moves a centre by 0.1 eV, or by 0.3 for an early metal's d and 0.7 for a metal's p."}, "notes": ["Our DFT code projects the states on free atoms' orbitals, made orthogonal by Löwdin's method, and our own script averages over energy, so counts and shares are approximate.", "A shell's centre is the mean energy of the middle 80% of its filled states, over all its element's atoms, and its marks are the means around their 10% and 90% points. Its count includes its share of the bonds, so a formally empty shell has one too.", "Energies are from the Fermi level, and states are counted down to −12 eV. A shell may have gaps between its marks, so its centre is a mean and needn't be a level. Weight in a distant band can pull a mark far out, and the centre too.", "Densities of states are of both spins, and are converged to about 5%, except beside narrow peaks and in dips. Those at the Fermi level are averaged over about 0.1 eV, so beside a steep edge they take in its tail.", "The rest of the states lies in shells that aren't named, such as most elements' outer s, or in no orbital, as between the atoms. Most metals' empty p shells aren't projected on, so their neighbours' counts and shares take in part of that weight.", "These states are calculated without spin–orbit coupling, which would split Pt 5d.", "The remaining notes are on the crystal's structure and ground state.", "r²SCAN puts the magnetic metals Cr, Fe and Co too low in energy beside many of their compounds, so one that has been made can seem unstable, most of all where that element is among its competing phases.", "r²SCAN can give a metal moments that are too large, or that the real one lacks, and can choose the wrong order."], "structure": {"cell": {"a": 2.726, "c": 26.656}, "sites": [["Co", "3a", 0, 0, 0], ["Pd", "3b", 0, 0, 0.5], ["Pt", "6c", 0, 0, 0.2554]], "relaxed_in": "r²SCAN", "starting_structure": "a calculated one from the Alexandria database"}, "values": {"filled_shells": {"Co 3d": {"electrons_per_atom": 7.6, "centre_eV": -2.69, "lower_mark_eV": -5.1, "upper_mark_eV": -0.6}, "Pd 4d": {"electrons_per_atom": 9.3, "centre_eV": -2.54, "lower_mark_eV": -5.0, "upper_mark_eV": -0.6}, "Pt 5d": {"electrons_per_atom": 9.0, "centre_eV": -3.63, "lower_mark_eV": -6.1, "upper_mark_eV": -1.0}}, "states_at_the_fermi_level_per_eV_per_atom": 0.82, "mean_states_per_eV_per_atom_in_ranges_from_the_fermi_level": {"−1.5 to 0 eV": 1.4, "−0.3 to 0 eV": 1.07, "0 to 0.3 eV": 0.78, "0 to 1.5 eV": 0.71}, "shares_at_the_fermi_level_percent": {"Co 3d": 36, "Pt 5d": 35, "Pd 4d": 19, "the rest": 9}, "states_at_the_fermi_level_per_eV_per_atom_of_its_element": {"Co 3d": 1.19, "Pd 4d": 0.64, "Pt 5d": 0.58}}, "ground_state": {"method": "r²SCAN", "program": "our DFT code", "energy_above_hull_meV_per_atom": 31, "magnetic_order": "ferromagnetic"}, "notes_on_the_results": {"notes": ["Within 1.5 eV of the Fermi level the density of states, per eV and atom and averaged over about 0.1 eV, is highest (1.75) at −1.35 eV. Within 1.5 eV of the Fermi level it is lowest (0.39) at the upper end of that range.", "The remaining notes are on the crystal's structure and ground state.", "The crystal lies 31 meV per atom above another structure of this formula, one built by analogy with a form of CoNiPt₂, in space group P4/mmm."]}, "run_times": {"this_property": ["Our DFT code, r²SCAN single point with density of states (4 atoms, 15×15×15 k-mesh, 28×28×28 k-mesh for the density of states, spin-polarised): 2.1 min on 16 vCPUs (Intel Xeon)."]}}